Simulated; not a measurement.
{"formula": "TaWAl6", "space_group": "P4/mmm", "property": "relaxed structure and formation energy", "method": {"name": "r²SCAN", "program": "our DFT code", "known_error": "On alloys and other crystals with few anions or none in our tests, it missed measured formation enthalpies by 0.05 eV per atom and volumes by 1.5% on average. Its competing phases and elements may have used any of our builds. Put on one zero, their energies agreed within 0.13 meV per atom in nine of ten, but about one magnetic run in fifty ended in another state."}, "notes": ["A learned potential took the relaxation's first steps, and DFT finished it. No distortion of lower symmetry was looked for, except any that an order of spins or orbitals brings, so the crystal may be unstable against one.", "The values with spin–orbit coupling rest on a further run, with no atom moved. All the others leave it out. In our tests on six compounds, our DFT code and VASP differed by 0.01 eV per atom on average in the coupling's effect on the formation energy.", "The hull is built from a list of measured and predicted phases of these elements, in the same method. Most of those were relaxed by a learned potential and then loosely by DFT, which in a few left the potential's cell as it was.", "In our tests the cohesive energies of 22 transition metals missed by 0.4 eV per atom on average, and a compound carries its elements' errors in proportion.", "The states at the Fermi level are averaged over about 0.1 eV.", "A label such as Al1 counts that element's sites, in the structure's order.", "The formation energy is relative to bcc Ta, bcc W and fcc Al.", "Our list of phases has no other structure of this formula, so none was compared."], "structure": {"cell": {"a": 3.822, "c": 8.36}, "sites": [["Ta", "1a", 0, 0, 0], ["W", "1d", 0.5, 0.5, 0.5], ["Al", "1b", 0, 0, 0.5], ["Al", "1c", 0.5, 0.5, 0], ["Al", "4i", 0, 0.5, 0.2534]], "relaxed_in": "r²SCAN", "before_relaxation": {"source": "a guess, made by putting other elements into another crystal's structure, and relaxing or resizing it with learned potentials", "space_group": "P4/mmm", "cell": {"a": 3.811, "c": 8.374}, "sites": [["Ta", "1a", 0, 0, 0], ["W", "1d", 0.5, 0.5, 0.5], ["Al", "1b", 0, 0, 0.5], ["Al", "1c", 0.5, 0.5, 0], ["Al", "4i", 0, 0.5, 0.252]]}}, "values": {"formation_energy_eV_per_atom": -0.252, "energy_above_hull_meV_per_atom": 32, "cohesive_energy_eV_per_atom": 4.94, "band_gap_eV": 0.0, "states_at_fermi_level_per_eV_per_atom": 0.4, "unenhanced_sommerfeld_coefficient_mJ_per_K2_per_mol_of_atoms": 0.95, "density_g_per_cm3": 7.16, "volume_Å3_per_atom": 15.27, "magnetic_order": "none", "list_of_orders": [{"order": "parallel spins", "energy_meV_per_magnetic_atom": -2.2}, {"order": "no moments", "energy_meV_per_magnetic_atom": 0}], "formation_energy_with_spin_orbit_eV_per_atom": -0.241, "band_gap_with_spin_orbit_eV": 0.0, "states_at_fermi_level_with_spin_orbit_per_eV_per_atom": 0.41, "dimensions_of_bonding": 3, "is_polar": false, "nearest_neighbours_Å": {"Al–Al": 2.7, "Ta–Al": 2.7, "W–Al": 2.7}, "neighbours": {"Ta": "12 Al (4 at 2.70 and 8 at 2.85 Å) [cuboctahedron]", "W": "12 Al (4 at 2.70 and 8 at 2.81 Å) [cuboctahedron]", "Al1": "4 W at 2.70 Å and 8 Al at 2.81 Å [cuboctahedron]", "Al2": "4 Ta at 2.70 Å and 8 Al at 2.85 Å [cuboctahedron]", "Al3": "8 Al (4 at 2.70, 2 at 2.81 and 2 at 2.85 Å), 2 W at 2.81 Å and 2 Ta at 2.85 Å [cuboctahedron]"}, "shortest_distances_of_other_pairs_Å": {"Ta–Ta": 3.82, "W–W": 3.82}, "lowest_mixture_of_other_formulas": [{"formula": "TaAl3", "space_group": "I4/mmm", "share_of_atoms": 0.5, "formation_energy_eV_per_atom": -0.369, "structure_is_from": "the Materials Project"}, {"formula": "WAl3", "space_group": "C2/m", "share_of_atoms": 0.5, "formation_energy_eV_per_atom": -0.199, "structure_is_by_analogy": true}], "energy_above_that_mixture_meV_per_atom": 32}, "notes_on_the_results": {"notes": ["The relaxed crystal is itself among the listed phases, one built by analogy with a form of TiMoAl₆.", "This is the lowest state found from six collinear starts. The list's distances and energies, per W, are from rougher runs with fewer k-points, on the structure relaxed from parallel spins. The differences below zero are too small for those runs to tell, and the lowest had no final run."]}, "run_times": {"relaxation_and_ground_state": ["The learned potential PET-MAD, first guess at the structure, which DFT may not use (8 atoms): 9 s on 4 vCPUs (AMD EPYC).", "Our DFT code, r²SCAN single point, 10 runs: from 4 s (8 atoms, 294 k-points, light settings) to 20 s (16 atoms, 147 k-points, spin-polarised, light settings) on 4 vCPUs (AMD EPYC), summing to 1.8 min.", "Our DFT code, r²SCAN single point (16 atoms, 150 k-points, spin-polarised, light settings): 14 s on 16 vCPUs (AMD EPYC).", "Our DFT code, r²SCAN relaxation (8 atoms, 294 k-points, 5 steps): 9 s on 4 vCPUs (AMD EPYC).", "Our DFT code, r²SCAN single point with band energies (8 atoms, 384 k-points, bands at 178 k-points): 8 s on 4 vCPUs (AMD EPYC).", "Our DFT code, r²SCAN single point with density of states (8 atoms, 144 k-points, 1,152-point k-mesh for the density of states): 9 s on 4 vCPUs (AMD EPYC).", "Our DFT code, r²SCAN+SOC single point with density of states (8 atoms, 144 k-points, 1,152-point k-mesh for the density of states): 11 s on 16 vCPUs (AMD EPYC).", "Together these used 16 vCPU-minutes."]}}